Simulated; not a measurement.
{"formula": "Rb2NbBr6", "space_group": "I4/mmm", "property": "refractive index and optical absorption", "method": {"name": "r²SCAN+rVV10 by independent particles, moved to HSE06's gap, without excitons, local fields, phonons or spin–orbit coupling", "program": "dft", "known_error": "We have no test on magnets, and in our tests on 54 other crystals with direct gaps over 1.2 eV, it missed the refractive index measured below the gap by 3% on average."}, "notes": ["The onsets share the error of HSE06's gap. In our one test on a magnet of a 4d or 5d metal HSE06's gap was about 2 eV wider than the measured one, and in 44 magnetic insulators of 3d metals it missed by 0.7 eV on average.", "The remaining notes are on the crystal's structure and ground state.", "Without a U, the gap in r²SCAN+rVV10 of a compound with moments on an open d shell can be several times too narrow.", "r²SCAN+rVV10 can choose the wrong magnetic order, or give one to a crystal that really has none."], "caution": "Some of these results are doubtful; see the notes after them.", "structure": {"cell": {"a": 7.628, "c": 9.951}, "sites": [["Rb", "4d", 0, 0.5, 0.25], ["Nb", "2a", 0, 0, 0], ["Br", "4e", 0, 0, 0.2544], ["Br", "8h", 0.2412, 0.2412, 0]], "relaxed_in": "r²SCAN+rVV10", "starting_structure": "a guess, made by putting other elements into another crystal's structure, and relaxing or resizing it with learned potentials"}, "values": {"refractive_index_at_long_wavelengths": 1.97, "electronic_permittivity": 3.9, "refractive_index_at_589_nm": 2.07, "refractive_index_at_589_nm_by_polarisation": {"across c": 2.03, "along c": 2.15}, "birefringence_at_long_wavelengths": 0.093, "birefringence_at_589_nm": 0.126, "abbe_number": null, "onset_of_direct_absorption_at_1_per_μm_eV": 1.71, "onset_above_band_gap_eV": 0.27, "onset_of_direct_absorption_at_10_per_μm_eV": 3.0, "direct_absorption_at_589_nm_per_μm": 0.16, "efficiency_of_an_ideal_solar_cell_0.5_μm_thick_by_direct_absorption_percent": 6.3}, "ground_state": {"method": "r²SCAN+rVV10", "program": "dft", "energy_above_hull_meV_per_atom": 0, "magnetic_order": "antiferromagnetic"}, "notes_on_the_results": {"notes": ["Every transition is moved up by 1.08 eV, which makes the least direct gap 1.45 eV, as in HSE06. That is also its band gap.", "The transition across r²SCAN+rVV10's least direct gap is forbidden or nearly so: its Kane energy 2|p|²/m is under 0.01 eV. The first transition at that point whose mean Kane energy is 1 eV or more lies 2.37 eV higher.", "Some polarisation reaches 1 per μm at 1.70 eV, and each has done so by 2.96 eV. But they don't all reach it at once until 3.38 eV. By axis, it is first reached at 1.72 eV across c and 1.71 eV along c.", "Up to 8 eV, the mean ε₂, smoothed by 0.1 eV, has 7 peaks, of which the lowest in energy and the most prominent are 0.14 at 1.7 eV, 3.8 at 3.6 eV, 3.7 at 4.1 eV and 3.8 at 6.5 eV.", "Light of 589 nm lies above the direct gap, so the index there is the real part of a complex one, which we haven't tested and which can change fast with the wavelength. The mean index rises by 0.1134 from 656 to 486 nm, for an Abbe number of 9.5, which doesn't count, since the crystal absorbs at or near those wavelengths.", "Sunlight (AM1.5G) offers 31.0 mA/cm² above the band gap of 1.45 eV, of which a film 500 nm thick on a mirror, with no reflection at its front, absorbs 6.2. With only the radiative loss of a perfect absorber with that gap, a film's efficiency would be 6.3%. That is as uncertain as the absorption near the edge.", "The shift exceeds the gap that it corrects, so the strength of the absorption near the edge is uncertain. Where that absorption is strong, the index is uncertain too, even at long wavelengths. In a magnet one shift for all transitions is crude, and those within an ion's own shell, which colour many such crystals, are missing.", "The order of its spins splits polarisations that the given structure makes alike, so the spread of the onsets is unsure, and the birefringence may owe something to that order."]}, "run_times": {"this_property": ["HSE06 single point with band energies (18 atoms, 16 k-points, bands at 7 k-points, spin-polarised): 1.8 min on 16 vCPUs (Intel Xeon).", "r²SCAN+rVV10 single point with independent-particle optics (18 atoms, 64 k-points, 183 bands, k·p interpolation between the k-points, spin-polarised): 99 s on 16 vCPUs (Intel Xeon).", "r²SCAN+rVV10 single point with independent-particle optics (18 atoms, 64 k-points, 1 k-point for the optics, 34 empty bands, spin-polarised): 35 s on 16 vCPUs (Intel Xeon).", "Together these used 64 vCPU-minutes."]}}